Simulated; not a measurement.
{"formula": "VMnB3", "space_group": "Cmcm", "property": "relaxed structure and formation energy", "method": {"name": "r²SCAN", "program": "dft", "known_error": "On magnetic metals in our tests, it missed measured formation enthalpies by 0.08 eV per atom and volumes by 2% on average. Its competing phases and elements may have used one too. Put on one zero, their energies agreed within 0.13 meV per atom in nine of ten, but about one magnetic run in fifty ended in another state."}, "notes": ["A learned potential took the relaxation's first steps, and DFT finished it. No distortion of lower symmetry was looked for, except any that an order of spins or orbitals brings, so the crystal may be unstable against one.", "The hull is built from a list of measured and predicted phases of these elements, in the same method. Most of those were relaxed by a learned potential and then loosely by DFT, which in a few left the potential's cell as it was.", "In our tests the cohesive energies of 22 transition metals missed by 0.4 eV per atom on average, and a compound carries its elements' errors in proportion.", "The states at the Fermi level are averaged over about 0.1 eV.", "A label such as B1 counts that element's sites, in the structure's order.", "The formation energy is relative to bcc V, antiferromagnetic δ-Mn (lower in r²SCAN than its usual form) and α-rhombohedral B.", "Our list of phases has no other structure of this formula, so none was compared.", "r²SCAN can give a metal moments that are too large, or that the real one lacks, and can choose the wrong order."], "values": {"formation_energy_eV_per_atom": -0.674, "energy_above_hull_meV_per_atom": 0, "cohesive_energy_eV_per_atom": 5.97, "band_gap_eV": 0.0, "states_at_fermi_level_per_eV_per_atom": 0.33, "unenhanced_sommerfeld_coefficient_mJ_per_K2_per_mol_of_atoms": 0.78, "density_g_per_cm3": 5.73, "volume_Å3_per_atom": 8.01, "magnetic_order": "antiferromagnetic", "kind_of_order_is_decided_in_this_method": true, "net_moment_μB_per_formula_unit": 0.0, "dimensions_of_bonding": 3, "is_polar": false, "nearest_neighbours_Å": {"B–B": 1.72, "Mn–B": 2.13, "V–B": 2.28}, "neighbours": {"V": "12 B (4 at 2.28, 6 at 2.29 and 2 at 2.37 Å), 2 Mn at 2.80 Å and 6 V (2 at 2.96, 2 at 2.97 and 2 at 3.02 Å)", "Mn": "7 B (2 at 2.13, 1 at 2.18 and 4 at 2.19 Å), 8 Mn (4 at 2.67, 2 at 2.96 and 2 at 3.02 Å) and 2 V at 2.80 Å", "B1": "3 B (1 at 1.73 and 2 at 1.76 Å), 2 Mn at 2.13 Å and 4 V at 2.29 Å", "B2": "3 B (2 at 1.72 and 1 at 1.73 Å) and 6 V (4 at 2.28 and 2 at 2.29 Å)", "B3": "2 B at 1.76 Å (115° apart), 5 Mn (1 at 2.18 and 4 at 2.19 Å) and 2 V at 2.37 Å"}, "lowest_mixture_of_other_formulas": [{"formula": "VMn2B4", "space_group": "Immm", "share_of_atoms": 0.7, "formation_energy_eV_per_atom": -0.628, "structure_is_by_analogy": true}, {"formula": "VB2", "space_group": "P6/mmm", "share_of_atoms": 0.3, "formation_energy_eV_per_atom": -0.774, "structure_is_from": "the Materials Project"}], "energy_above_that_mixture_meV_per_atom": -2}, "structure": {"cell": {"a": 3.019, "b": 17.916, "c": 2.963}, "sites": [["V", "4c", 0, 0.0718, 0.25], ["Mn", "4c", 0, 0.7954, 0.25], ["B", "4c", 0, 0.3793, 0.25], ["B", "4c", 0, 0.4757, 0.25], ["B", "4c", 0, 0.6736, 0.25]], "relaxed_in": "r²SCAN", "before_relaxation": {"source": "a calculated one, made by putting other elements into a structure from the Materials Project or the Crystallography Open Database and relaxing it with the learned potential PET-OMat", "space_group": "Cmcm", "cell": {"a": 3.019, "b": 17.889, "c": 2.976}, "sites": [["V", "4c", 0, 0.0729, 0.25], ["Mn", "4c", 0, 0.796, 0.25], ["B", "4c", 0, 0.3783, 0.25], ["B", "4c", 0, 0.4755, 0.25], ["B", "4c", 0, 0.6752, 0.25]]}}, "notes_on_the_results": {"notes": ["The relaxed crystal is itself among the listed phases, one built by analogy with a form of VCoB₃."]}, "run_times": {"relaxation_and_ground_state": ["The learned potential PET-OMat, first guess at the structure, which DFT may not use (10 atoms): 10 s on 4 vCPUs (AMD EPYC).", "r²SCAN single point, 6 runs (10 atoms): from 9 s (120 k-points, spin-polarised) to 24 s (560 k-points, spin-polarised, light settings) on 4 vCPUs (AMD EPYC), summing to 1.7 min.", "r²SCAN single point, 13 runs (spin-polarised): from 7 s (10 atoms, 800 k-points, light settings) to 27 s (20 atoms, 400 k-points, light settings) on 16 vCPUs (AMD EPYC), summing to 3.1 min.", "r²SCAN relaxation, 3 runs (spin-polarised): from 14 s (10 atoms, 528 k-points, 7 steps) to 32 s (20 atoms, 288 k-points, 7 steps) on 16 vCPUs (AMD EPYC), summing to 72 s.", "r²SCAN single point with band energies (20 atoms, 528 k-points, bands at 268 k-points, spin-polarised): 35 s on 16 vCPUs (AMD EPYC).", "Together these used 86 vCPU-minutes."]}}